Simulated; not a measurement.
{"title": "Infrared bands before and after a step. Co-reactant's ligand exchange, on amorphous InGaZnO₄ with 6.9 OH per nm²: first HfCl₄ binds at O–H and loses Cl as HCl; and in this step H₂O replaces the grafted group's Cl with OH, releasing HCl", "sort": "co-reactant's ligand exchange", "process": "Steps of this sort occur in a co-reactant's half-cycle of atomic layer deposition. These molecules and this surface are one of many combinations that were calculated for comparison, and need not be a working process.", "notation": "A star marks what is bound to the surface. The atoms before a grafted atom count the surface's hydrogens that its ligands have taken, and it may be bonded to more.", "surface": "amorphous InGaZnO₄ with 6.9 OH per nm², carrying the product of O–H* + HfCl₄ → O–HfCl₃* + HCl. Its Hf atom is bonded to one O and one OH of the face's own", "molecules": ["HfCl₄, hafnium tetrachloride", "H₂O, water", "HCl, hydrogen chloride"], "series": [{"series": "on several surfaces: first HfCl₄ binds at X–H and loses Cl as HCl; and in this step H₂O replaces the grafted group's Cl with OH, releasing HCl", "what_changes": "the surface", "here": "amorphous InGaZnO₄ with 6.9 OH per nm²"}, {"series": "on amorphous InGaZnO₄ with 6.9 OH per nm²: first MCl₄ binds at O–H and loses Cl as HCl; and in this step H₂O replaces the grafted group's Cl with OH, releasing HCl", "what_changes": "the central atom M", "here": "Hf"}, {"series": "on amorphous InGaZnO₄ with 6.9 OH per nm²: first HfL₄ binds at O–H and loses L as HL; and in this step H₂O replaces the grafted group's L with OH, releasing HL", "what_changes": "the ligand L", "here": "Cl"}], "method": {"structures": "The slab was cut from a glass that the learned potential PET-MAD-S 1.6 quenched from the melt, and that r²SCAN+rVV10 relaxed to zero stress. Its lower part is held, and carries three split water molecules. That potential placed the water, and annealed the slab, and r²SCAN+rVV10 then chose among several forms. This is one patch of 1.2 nm² of one glass, whose sites differ from each other and from other patches'. A learned potential (or in a few steps a rule) proposed the step's product, and r²SCAN+rVV10 in our DFT code relaxed it and the surface before the step. Lower forms may exist. The periodic cell is 10.83 by 10.76 Å at 88°, with about 10 Å of vacuum along z. For this record each method relaxed all but the 49 held atoms again, in that same cell, by our quasi-Newton optimiser on VASP's forces, to 0.015 eV/Å unless a doubt says otherwise.", "dft": "Plane-wave PAW DFT in VASP 6.6.1, with a cutoff of 520 eV, the Γ point alone, Gaussian smearing of 0.01 eV, a dipole correction, and no spin unless a note says so. A value is r²SCAN+rVV10's unless it names another method.", "vibrations": "Each method's force constants are from central differences of its forces, at ±0.03 Å, or ±0.015 Å for an H on C, N, O, F or another H. Only the atoms whose positions are listed move: the added and the reacting groups, some other groups whose bond to H the step stretches, shortens or turns, and some of the atoms that hold them. The others are held in place, and atoms that a translation of the slab relates share their constants.", "bands": "A band gathers nearby modes with one assignment, and gives their summed intensity and their mean wavenumber, weighted by the intensities of r²SCAN+rVV10's modes. Another method's modes, and those with every moving H replaced by D, are matched by overlap, and left out where that is poor. Modes under 300 cm⁻¹ aren't given, nor the slab's own, nor most that are dark because like groups move out of phase. A band's coupling is the kinetic energy that the held neighbours would have as free masses, as a share of its own. It's stated from 4%, where the band is less sure, and the band is left out from 8%, or from 30% for a ligand's own motion. Some that are given still lie among the slab's own phonons, and would mix with them.", "assignments": "Our code makes the assignments, by each bond's share of the potential energy and the bends' kinetic energies. Shares are rough for bends, and for bonds in a ring or a bridge, so a name with a share under half is unsure too. “On” lists a group's bonded neighbours, and a dash says nothing of a bond's order. Symmetric and antisymmetric compare a bridge's bonds to like atoms, and otherwise the like bonds of the atom that is named first. A skeletal bend changes the directions of the named atom's bonds to heavy atoms. Its share is scaled down above 1100 cm⁻¹, where such motion is mostly recoil. A group is called hydrogen-bonded if its H points towards a C, N, O or F within 2.2 Å, and weakly so within 2.6 Å. Those limits are 2.3 and 2.9 Å for a heavier chalcogen or halogen, and 1.8 and 2.05 Å for a hydride. A force constant is the Cartesian one between the bond's two atoms, along the bond, and not a valence one.", "intensities": "An intensity is the usual double-harmonic one, per mole of cells, for only the named directions of the field. The normal one is from the slope of the whole cell's dipole, so it includes the slab's screening, and is that for a field in the vacuum. That slope is found from the forces in fields of ±0.1 V/Å in PBEsol, and otherwise from the displacements. The in-plane one sums both directions, from PBEsol's Born charges by perturbation theory, with no dipole correction. These are rough on so few k-points, and what their sum misses zero by is taken off the slab's own heavy atoms. ", "anharmonicity": "“With anharmonicity” is an estimate for stretches of H, which takes each bond as a Morse oscillator whose exponent is from DFT's forces at ±0.06 Å, with one exponent for all of a carbon's H. It's rough for hydrogen-bonded groups."}, "known_errors": ["Against 27 measured bands of groups on oxides and nitrides, mostly as powders or films, r²SCAN+rVV10's wavenumbers (with anharmonicity for stretches of H, and otherwise harmonic) are a median 1.5% off, or 27 cm⁻¹, with 11 too high. 25 are within 6%, and the worst is 9% off. Of 24 differences of 20 cm⁻¹ or more between like bands, 19 have the right sign, and their median error is 60%. 2 more measured bands couldn't be matched with a calculated one. 1 hadn't finished, and couldn't turn the verdict. That missed our marks, which were a median of 2.5%, nine in ten within 6%, four signs in five, and differences to 50%.", "Intensities weren't checked on surfaces. In 21 measured bands of 8 small gases, r²SCAN+rVV10's are a median 18% off, and lie between 0.7 and 1.6 times the measured ones, which are themselves unsure by 10 to 20%.", "The former's intensities of over 10 km/mol changed by a median of under 1% (at most 87%).", "The former's intensities of over 10 km/mol changed by a median 3% (at most 25%).", "Wavenumbers are unscaled, and are for this one structure at rest, with its periodic images moving in phase. Overtones, Fermi resonances, line widths, temperature, other conformers and sites, and coupling to groups that are held are all left out."], "before_the_step": {"moving_atoms": "Ga₂HfInZn₂H₅O₇Cl₃", "modes_given": "18 of 63", "strongest_left_out_for_their_coupling": ["torsion of OH on Ga", "In–O stretch of OH on Ga and In", "Ga–O stretch of OH on Ga and In", "bend of OH on two Zn", "antisymmetric Zn–O stretch of OH on two Zn", "bend of OH on Ga and In"]}, "after_the_step": {"moving_atoms": "Ga₃HfIn₂Zn₂H₆O₈Cl₂", "modes_given": "24 of 72", "strongest_left_out_for_their_coupling": ["Zn–O stretch of O on Ga, Hf, In and Zn", "bend of OH on Ga and In", "In–O stretch of OH on Ga and In", "Hf–Cl stretch of Cl on Hf", "Ga–O stretch of OH on Ga and In", "antisymmetric Zn–O stretch of OH on two Zn"]}, "difference_spectrum": {"about": "r²SCAN+rVV10's harmonic spectrum of the moving groups alone, after the step less before, for a field along the normal, with Gaussian lines 20 cm⁻¹ wide at half height. These are its largest peaks above 1070 cm⁻¹ that come from the bands given, each as the km/mol of one line of the same height. A band that only shifts makes a loss beside a gain, though one of the two can be too low or too weak to be listed. Gases aren't included. Nor are any groups that were held, whose intensities can change by as much or more, as an adsorbate screens or turns them.", "peaks": [{"per_cm": 3798, "mostly": "O–H stretch of OH on Ga"}, {"per_cm": 3757, "mostly": "O–H stretch of OH on Hf and In"}, {"per_cm": 3725, "mostly": "O–H stretch of weakly hydrogen-bonded OH on two Zn"}, {"per_cm": 3697, "mostly": "O–H stretch of weakly hydrogen-bonded OH on Ga"}, {"per_cm": 3562, "mostly": "O–H stretch of hydrogen-bonded OH on two Zn"}, {"per_cm": 2596, "mostly": "O–H stretch of hydrogen-bonded OH on Hf and In"}, {"per_cm": 1218, "mostly": "bend of OH on Hf and In"}], "held_groups": "By PBEsol's forces in fields of ±0.1 V/Å, and with each bond as a local mode, the held bonds' stretches' summed normal intensity goes from 33 to 25 km/mol for 2 O–H."}, "run_times": ["r²SCAN+rVV10 relaxation in VASP, after a rough warm-up in PBEsol, 2 runs (108 to 109 atoms): 2,438 to 4,607 s each on 32 vCPUs (AMD EPYC, Intel Xeon).", "r²SCAN+rVV10 force constants and dipole derivatives by finite differences in VASP, after a rough warm-up in PBEsol, 20 runs (108 to 109 atoms): 1,902 to 9,947 s each on 32 vCPUs (AMD EPYC, Intel Xeon).", "rev-vdW-DF2 relaxation in VASP, after a rough warm-up in PBEsol, 2 runs (108 to 109 atoms): 2,969 to 3,424 s each on 16 vCPUs (AMD EPYC).", "rev-vdW-DF2 force constants and dipole derivatives by finite differences in VASP, after a rough warm-up in PBEsol, 17 runs (108 to 109 atoms): 1,973 to 12,569 s each on 16 vCPUs (AMD EPYC, Intel Xeon).", "PBEsol relaxation in VASP, after a rough warm-up in PBEsol, 2 runs (108 to 109 atoms): 2,109 to 2,229 s each on 16 vCPUs (AMD EPYC).", "PBEsol force constants and dipole derivatives by finite differences in VASP, after a rough warm-up in PBEsol, 17 runs (108 to 109 atoms): 1,216 to 7,864 s each on 16 vCPUs (AMD EPYC, Intel Xeon).", "PBEsol Born charges by perturbation theory in VASP, after a rough warm-up in PBEsol, 2 runs (108 to 109 atoms): 5,751 to 27,517 s each on 16 vCPUs (AMD EPYC).", "PBEsol forces in two fields along the normal in VASP, after a rough warm-up in PBEsol, 2 runs (108 to 109 atoms): 774 to 974 s each on 16 vCPUs (AMD EPYC)."]}